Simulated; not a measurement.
{"material": "amorphous SiO₂/largely crystalline HfO₂ with an oxide layer of 75% Y and 25% Tl", "family": "dipole layers between amorphous silica and largely crystalline hafnia", "design": {"dopant": "Tl", "codopant": "Y", "share": 75}, "added_cations_1e14_per_cm2": {"Tl": 1.81, "Y": 5.44}, "method": "Learned potentials made this structure. NEP89 quenched the two films, and PET-MAD relaxed them, and then, with every mass set to 25 u, melted the middle of the stack at 5000 K, held it at 3200 K for 4.5 ps, cooled it to 1400 K in 9 ps and then to 100 K, and relaxed it. r²SCAN at 500 eV (PAW, Γ point, dipole correction) then relaxed it for up to 12 steps, towards 0.12 eV/Å. Atoms tagged 0 stayed where the potentials put them, and those tagged 2 moved as one body. The undoped stacks' and crystalline oxides' values were calculated beforehand in the DFT code, with the same PAW files. A threshold shift is the vacuum step of a blank, which is the same stack with a layer of HfO₂, less this stack's.", "check_against_measurements": "This method missed its check: for six elements, differences between mean shifts were 0.32 V off, where 0.25 was allowed and predicting no change gives 0.44. That supports a large change's direction, and not its size. The other quantities are unchecked. No measured shift was compared for Tl. Measured with Y alone, in other stacks: −0.14 V for 0.1 nm of its oxide, and −0.22 V for 0.7 nm (Zheng et al., IEEE Transactions on Electron Devices, 2022).", "limits": "There is no silicon channel, gate metal or fixed charge, and the layer was put at the interface by hand. The potentials have no explicit long-range electrostatics. PET-MAD's energies favour large dipoles more than r²SCAN's do, so it probably exaggerates differences between layers. The slab's free faces can set its gap. The melt's height is fixed by an assumed volume for each oxide, which the added thickness mostly repeats.", "note": "This is one small glass. Its step scatters from glass to glass by 0.6 to 1.2 V, depending on the layer, so only the mean of many is a prediction. A state's shares are as the DFT code divides it among the atoms, and another division would give other shares.", "zero_of_the_shifts": "The blank only adds HfO₂ to HfO₂, which should shift nothing, yet its vacuum step lies 0.26 ± 0.05 V from that of the stack with no layer, for an unknown cause. So the zero of these shifts is unsure by about that much, and those from the blank were mostly more negative than the measured ones.", "threshold_shift_of_all_cells_V": {"mean": -0.614, "standard_error": 0.071, "cells": 126, "mean_from_the_stack_with_no_layer": -0.345}, "r2SCAN": {"vacuum_step_hafnia_less_silica_eV": -1.363, "slab_gap_eV": 3.449, "highest_filled_state_shares": {"O": 0.62, "Si": 0.01, "Hf": 0.03, "Tl": 0.33, "Y": 0.01}, "lowest_empty_state_shares": {"O": 0.4, "Si": 0.0, "Hf": 0.6, "Tl": 0.0, "Y": 0.0}, "threshold_shift_V": -0.314, "largest_force_left_eV_per_angstrom": 0.108, "dopants": {"Tl": {"effective_coordination_number": 3.58, "oxygen_bond_angstrom": 2.64, "share_of_its_oxygens_on_Si": 0.43, "share_of_its_oxygens_on_Hf": 0.57}, "Y": {"effective_coordination_number": 5.51, "oxygen_bond_angstrom": 2.254, "share_of_its_oxygens_on_Si": 0.41, "share_of_its_oxygens_on_Hf": 0.55}}, "Si_O_Si_bridges": 44, "oxygens_on_one_Si": 8, "O_O_bonds": 0}, "structure_from_the_learned_potentials": {"cell_angstrom": [10.5, 10.5, 29.0], "elements": "O O O O Si O O Si Si Si O O Si O O O O Si Si O O O O O Si Si O Si O O O O O Si Si Si O Si Si Si Si O O O O O O Si O O O O O O O O O O Si Si Si O O Si O O Si O O O Si O O O Hf O O Hf O O O Hf O O Hf O Hf Hf O O O O Hf Hf Hf O O O Hf Hf O O O O O O O Hf Hf Hf Hf O O Hf Hf O O O O Hf O O Hf Hf O Hf O Hf O O O Hf O O O O O O Hf O O O O O O O O Tl Y Y O O O Y Y Y O Tl Y O O O", "tags": "010010111110011101101110100110101000000001110010011010100001000001101110212112121222212221121112211222222211111112221111121121121212121222221211111111111111111111", "positions_angstrom": [[6.782, 2.084, 7.471], [10.269, 8.277, 10.383], [2.41, 1.189, 8.268], [6.141, 0.869, 5.231], [3.179, 7.827, 13.205], [6.708, 7.78, 6.5], [6.608, 5.664, 12.057], [0.085, 0.617, 11.472], [10.425, 5.285, 9.819], [7.226, 9.476, 12.167], [2.231, 3.085, 11.983], [4.824, 8.987, 5.352], [7.979, 6.825, 6.918], [4.687, 2.008, 11.862], [4.822, 5.944, 10.022], [9.012, 6.073, 10.289], [10.348, 5.186, 8.153], [2.501, 0.289, 9.618], [8.835, 7.671, 9.852], [9.706, 1.882, 7.874], [1.5, 0.841, 10.724], [0.01, 6.828, 12.694], [10.489, 3.993, 10.839], [5.014, 4.557, 7.668], [5.207, 0.726, 10.993], [10.426, 5.354, 6.538], [1.465, 5.712, 6.086], [0.654, 3.388, 12.239], [2.181, 9.261, 9.246], [2.702, 5.34, 8.363], [1.157, 6.194, 10.389], [10.083, 3.88, 5.981], [0.522, 4.092, 13.704], [9.359, 0.531, 8.708], [7.016, 2.098, 5.858], [4.957, 0.007, 5.959], [5.346, 5.989, 5.41], [6.513, 0.741, 8.328], [1.21, 9.049, 7.991], [5.143, 7.518, 6.019], [9.977, 2.309, 6.327], [7.771, 8.372, 10.929], [0.059, 9.933, 12.532], [2.577, 6.816, 14.36], [9.336, 6.486, 6.042], [7.905, 10.429, 8.347], [3.957, 0.207, 10.184], [2.366, 6.455, 7.236], [0.948, 1.643, 5.992], [7.94, 0.358, 12.474], [6.246, 1.193, 9.85], [7.331, 5.355, 7.107], [2.145, 8.129, 11.967], [8.602, 1.874, 5.518], [3.84, 3.534, 9.847], [1.222, 7.476, 7.782], [6.362, 3.542, 5.458], [3.753, 7.246, 6.882], [2.174, 0.802, 6.672], [5.1, 5.893, 11.658], [5.979, 4.816, 6.388], [10.334, 9.829, 8.267], [5.356, 10.391, 7.557], [4.13, 4.898, 8.984], [1.809, 9.721, 6.644], [4.478, 7.153, 12.456], [3.733, 3.276, 11.448], [3.577, 0.885, 5.852], [9.484, 0.758, 10.282], [4.251, 4.596, 12.211], [0.796, 7.44, 11.413], [8.545, 7.534, 8.237], [7.608, 5.608, 21.942], [9.554, 4.194, 19.624], [2.356, 6.727, 22.239], [2.101, 4.781, 16.404], [8.9, 6.615, 14.9], [9.358, 1.475, 22.24], [0.411, 9.764, 18.311], [7.606, 8.134, 21.75], [0.451, 1.874, 18.004], [4.106, 4.143, 23.339], [4.098, 2.887, 21.756], [5.857, 8.1, 23.702], [2.356, 1.478, 22.24], [5.725, 9.689, 19.927], [5.858, 6.726, 22.234], [4.106, 9.392, 23.337], [2.359, 5.293, 23.769], [2.418, 9.403, 19.779], [3.818, 9.615, 17.75], [0.604, 8.133, 21.753], [7.414, 8.236, 19.587], [2.295, 0.421, 18.191], [4.037, 2.906, 19.572], [5.86, 5.291, 23.762], [0.605, 2.884, 21.758], [7.99, 9.716, 18.438], [5.924, 0.061, 18.023], [5.858, 1.476, 22.239], [9.358, 2.848, 23.71], [2.354, 8.1, 23.708], [5.857, 0.04, 23.765], [2.358, 0.042, 23.766], [4.106, 0.361, 21.947], [7.606, 2.884, 21.755], [7.295, 4.559, 18.473], [9.312, 5.56, 18.186], [7.704, 2.854, 19.52], [0.522, 2.831, 19.731], [4.148, 8.356, 19.534], [4.456, 4.549, 18.462], [9.571, 1.619, 15.751], [0.607, 9.389, 23.337], [7.608, 9.388, 23.336], [9.358, 0.038, 23.767], [6.007, 9.876, 16.122], [2.156, 1.067, 16.293], [5.83, 6.83, 20.063], [9.361, 0.437, 17.447], [9.336, 7.291, 20.03], [7.608, 0.359, 21.948], [2.441, 5.563, 18.197], [5.869, 6.031, 18.006], [9.356, 8.097, 23.705], [0.768, 8.164, 19.594], [9.994, 4.62, 16.649], [7.609, 4.142, 23.335], [5.887, 2.207, 20.122], [9.356, 5.291, 23.764], [7.517, 1.57, 17.969], [0.608, 4.14, 23.342], [3.691, 9.079, 14.093], [5.856, 2.851, 23.707], [2.39, 6.885, 20.074], [0.608, 0.357, 21.947], [0.609, 5.606, 21.949], [2.356, 2.851, 23.712], [9.359, 6.725, 22.235], [4.098, 8.136, 21.753], [9.32, 1.65, 20.127], [4.106, 5.61, 21.948], [2.326, 1.624, 20.023], [7.894, 6.95, 17.881], [2.124, 4.056, 19.45], [5.877, 8.217, 18.059], [10.406, 1.943, 12.467], [4.126, 0.98, 14.685], [0.512, 5.981, 14.863], [7.623, 8.089, 15.916], [0.646, 6.669, 18.132], [5.703, 9.92, 11.803], [4.262, 1.503, 18.201], [9.31, 0.234, 14.093], [8.314, 6.634, 12.816], [0.809, 2.851, 15.986], [3.803, 6.979, 17.885], [4.27, 4.633, 14.941], [4.348, 8.294, 16.072], [9.183, 9.58, 15.964], [7.418, 8.54, 13.501], [5.779, 6.536, 16.037]]}, "structure_after_r2SCAN": {"cell_angstrom": [10.5, 10.5, 29.0], "elements": "O O O O Si O O Si Si Si O O Si O O O O Si Si O O O O O Si Si O Si O O O O O Si Si Si O Si Si Si Si O O O O O O Si O O O O O O O O O O Si Si Si O O Si O O Si O O O Si O O O Hf O O Hf O O O Hf O O Hf O Hf Hf O O O O Hf Hf Hf O O O Hf Hf O O O O O O O Hf Hf Hf Hf O O Hf Hf O O O O Hf O O Hf Hf O Hf O Hf O O O Hf O O O O O O Hf O O O O O O O O Tl Y Y O O O Y Y Y O Tl Y O O O", "tags": "010010111110011101101110100110101000000001110010011010100001000001101110212112121222212221121112211222222211111112221111121121121212121222221211111111111111111111", "positions_angstrom": [[6.782, 2.084, 7.471], [10.232, 8.27, 10.323], [2.41, 1.189, 8.268], [6.141, 0.869, 5.231], [3.137, 7.971, 13.029], [6.708, 7.78, 6.5], [6.587, 5.718, 12.009], [0.158, 0.637, 11.432], [10.399, 5.271, 9.794], [7.196, 9.444, 12.033], [2.229, 3.142, 11.96], [4.824, 8.987, 5.352], [7.979, 6.825, 6.918], [4.662, 1.989, 11.822], [4.798, 5.968, 9.997], [8.993, 6.048, 10.285], [10.348, 5.186, 8.153], [2.534, 0.28, 9.598], [8.809, 7.639, 9.832], [9.706, 1.882, 7.874], [1.595, 0.862, 10.743], [-0.016, 6.923, 12.662], [10.477, 3.929, 10.723], [5.014, 4.557, 7.668], [5.214, 0.717, 10.956], [10.426, 5.354, 6.538], [1.465, 5.712, 6.086], [0.638, 3.42, 12.142], [2.18, 9.26, 9.241], [2.702, 5.34, 8.363], [1.119, 6.168, 10.395], [10.083, 3.88, 5.981], [0.422, 4.214, 13.531], [9.359, 0.531, 8.708], [7.016, 2.098, 5.858], [4.957, 0.007, 5.959], [5.346, 5.989, 5.41], [6.513, 0.741, 8.328], [1.21, 9.049, 7.991], [5.143, 7.518, 6.019], [9.977, 2.309, 6.327], [7.715, 8.353, 10.825], [0.082, 9.936, 12.457], [2.526, 7.113, 14.301], [9.336, 6.486, 6.042], [7.905, 10.429, 8.347], [4.01, 0.195, 10.086], [2.366, 6.455, 7.236], [0.948, 1.643, 5.992], [7.904, 0.34, 12.268], [6.269, 1.219, 9.845], [7.331, 5.355, 7.107], [2.115, 8.185, 11.79], [8.602, 1.874, 5.518], [3.847, 3.529, 9.829], [1.222, 7.476, 7.782], [6.362, 3.542, 5.458], [3.753, 7.246, 6.882], [2.174, 0.802, 6.672], [5.076, 5.918, 11.624], [5.979, 4.816, 6.388], [10.334, 9.829, 8.267], [5.356, 10.391, 7.557], [4.13, 4.898, 8.984], [1.809, 9.721, 6.644], [4.41, 7.164, 12.387], [3.735, 3.278, 11.422], [3.577, 0.885, 5.852], [9.557, 0.805, 10.259], [4.28, 4.588, 12.183], [0.755, 7.464, 11.349], [8.545, 7.534, 8.237], [7.417, 5.656, 21.498], [9.365, 4.289, 19.222], [2.165, 6.775, 21.795], [2.03, 4.79, 16.045], [8.873, 6.682, 14.907], [9.167, 1.524, 21.796], [0.216, 9.84, 17.981], [7.415, 8.182, 21.306], [0.357, 1.928, 17.618], [3.915, 4.192, 22.895], [3.907, 2.935, 21.312], [5.666, 8.148, 23.258], [2.165, 1.526, 21.796], [5.525, 9.745, 19.539], [5.668, 6.774, 21.79], [3.915, 9.441, 22.892], [2.168, 5.341, 23.324], [2.232, 9.446, 19.374], [3.657, 9.677, 17.375], [0.412, 8.182, 21.308], [7.233, 8.312, 19.19], [2.094, 0.457, 17.794], [3.846, 2.95, 19.148], [5.669, 5.34, 23.318], [0.414, 2.932, 21.313], [7.791, 9.821, 18.093], [5.732, 0.16, 17.651], [5.667, 1.524, 21.794], [9.166, 2.896, 23.266], [2.163, 8.148, 23.264], [5.666, 0.088, 23.321], [2.167, 0.09, 23.322], [3.915, 0.409, 21.502], [7.415, 2.932, 21.31], [7.133, 4.605, 18.003], [9.139, 5.616, 17.754], [7.508, 2.936, 19.095], [0.347, 2.942, 19.296], [3.969, 8.424, 19.123], [4.294, 4.609, 18.08], [9.375, 1.724, 15.482], [0.416, 9.437, 22.893], [7.416, 9.436, 22.891], [9.167, 0.087, 23.323], [5.877, 10.017, 15.773], [1.918, 0.992, 15.872], [5.643, 6.896, 19.639], [9.186, 0.58, 17.178], [9.18, 7.33, 19.609], [7.417, 0.407, 21.504], [2.309, 5.621, 17.822], [5.712, 6.096, 17.623], [9.165, 8.145, 23.261], [0.579, 8.21, 19.159], [9.935, 4.56, 16.364], [7.418, 4.19, 22.891], [5.697, 2.23, 19.674], [9.165, 5.339, 23.32], [7.311, 1.673, 17.559], [0.417, 4.189, 22.897], [3.693, 9.284, 13.764], [5.665, 2.9, 23.262], [2.19, 6.926, 19.64], [0.417, 0.406, 21.503], [0.418, 5.654, 21.504], [2.165, 2.899, 23.268], [9.168, 6.773, 21.791], [3.907, 8.184, 21.308], [9.137, 1.71, 19.641], [3.915, 5.658, 21.503], [2.142, 1.685, 19.608], [7.7, 7.011, 17.575], [1.967, 4.126, 19.072], [5.73, 8.319, 17.635], [10.455, 1.956, 12.437], [4.051, 1.099, 14.492], [0.521, 6.106, 14.781], [7.47, 8.238, 15.71], [0.498, 6.746, 17.629], [5.666, 9.876, 11.727], [4.047, 1.595, 17.742], [9.23, 0.256, 13.916], [8.309, 6.582, 12.834], [0.686, 2.871, 15.569], [3.67, 7.03, 17.504], [4.41, 4.508, 14.855], [4.2, 8.352, 15.705], [9.072, 9.669, 15.759], [7.426, 8.538, 13.375], [5.671, 6.605, 15.671]]}, "run_times": ["melt and quench of 2 cells with the learned potential PET-MAD, 64 runs (162 atoms): 1,993 to 5,493 s each on 4 vCPUs (AMD EPYC, Intel Xeon).", "r²SCAN relaxation, 126 runs (162 atoms): 98 to 1,571 s each on 16 vCPUs (AMD EPYC, Intel Xeon).", "HSE06 single point, 3 runs (162 atoms): 834 to 1,563 s each on 16 vCPUs (Intel Xeon)."]}